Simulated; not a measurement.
{"formula": "VTeS", "space_group": "C2/m", "property": "magnetic ground state among collinear orders", "method": {"name": "r²SCAN+rVV10", "program": "dft", "known_error": "On metals of V to Ni other than oxides and halides in our tests, it told rightly whether a magnet has a net moment or is an antiferromagnet in 82 of 96, made strong magnets' net moments 14% too large on average, and gave moments to 13 of 22 that have no magnetic order. Its competing phases and elements may have used any of our builds. Put on one zero, their energies agreed within 0.13 meV per atom in nine of ten, but about one magnetic run in fifty ended in another state."}, "notes": ["The moments are spins alone, and a site's is that within a sphere whose radius is about 0.4 of its atom's shortest bond.", "The values with spin–orbit coupling rest on a further run, with no atom moved and the spins started along c. All the others leave it out.", "Plain r²SCAN's moments in the antiferromagnetic metals that we tested were about right where the measured ones are large, but 1 to 2 μB too high where those are about 2 μB or less. Plain r²SCAN also gives moments, small or large, to many metals that have no magnetic order.", "Without a U, r²SCAN+rVV10 can turn an insulating sulfide or selenide with moments into a metal, as r²SCAN did GaV₄S₈ in our tests, though most such metals had no gap in HSE06 either."], "caution": "Some of these results are doubtful; see the notes after them.", "values": {"magnetic_order": "antiferromagnetic", "kind_of_order_is_decided_in_this_method": false, "net_moment_μB_per_formula_unit": 0.0, "site_moments_μB": {"V": [1.33, -1.33], "Te": [0.11, -0.11], "S": [0.07, -0.07]}, "with_spin_orbit": {"sizes_of_spin_moments_μB": {"V": 1.35}}, "without_it_on_the_same_k_points": {"sizes_of_spin_moments_μB": {"V": 1.35}}, "list_of_orders": [{"order": "the ground state's order (spins opposed in none of the V–V pairs at 3.02 Å, none at 4.21 Å and all at 6.06 Å)", "energy_meV_per_magnetic_atom": -0.1}, {"order": "parallel spins", "energy_meV_per_magnetic_atom": 0}, {"order": "spins opposed in 1/4 of the V–V pairs at 3.02 Å, 1/4 at 4.21 Å and half at 6.06 Å", "energy_meV_per_magnetic_atom": 7.3}, {"order": "spins opposed in half of the V–V pairs at 3.02 Å, half at 4.21 Å and none at 6.06 Å", "energy_meV_per_magnetic_atom": 41}, {"order": "spins opposed in all of the V–V pairs at 3.02 Å, none at 4.21 Å and all at 6.06 Å", "energy_meV_per_magnetic_atom": 73}]}, "structure": {"cell": {"a": 13.673, "b": 3.306, "c": 6.395, "beta": 115.67}, "sites": [["V", "4i", 0.2454, 0, 0.1932], ["Te", "4i", 0.123, 0, 0.4496], ["S", "4i", 0.3709, 0, 0.0377]], "relaxed_in": "r²SCAN+rVV10", "starting_structure": "a calculated one from the Alexandria database"}, "ground_state": {"method": "r²SCAN+rVV10", "program": "dft", "energy_above_hull_meV_per_atom": 105}, "notes_on_the_results": {"notes": ["By their coarse meshes of k-points, the list's energies can be several meV off.", "The magnetic order is undecided, since the lowest states are too close to rank with confidence. One of them has a net moment of 1.4 μB per formula unit, and the values are for another. Spins are parallel out to 5.57 Å, and opposed in all of the V–V pairs at 6.06 Å and in none at 6.29 Å. The spins form alternating (100) layers, 6.2 Å apart.", "This is the lowest state found from 14 collinear starts. The list's distances and energies, per V, are from rougher runs with fewer k-points, on the structure relaxed from parallel spins. With the two compared states relaxed and with the full k-points, this state lies 1.1 meV per V below parallel spins. The list leaves out further states, from +46 up."]}}